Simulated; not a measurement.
{"formula": "C14H16N2S2", "space_group": "P2_1/c", "property": "relaxed structure and formation energy", "method": {"name": "r²SCAN+rVV10", "program": "dft", "known_error": "On molecular and organic crystals with hydrogen in our tests, none with a Hubbard U, it put 14 formation energies 0.1 eV per atom below their measured enthalpies, and made volumes 5% too small, on average. Its competing phases and elements may have used any of our builds. Put on one zero, their energies agreed within 0.13 meV per atom in nine of ten, but about one magnetic run in fifty ended in another state."}, "notes": ["The hull is built from a list of measured and predicted phases of these elements, in the same method. Most of those were relaxed by a learned potential and then loosely by DFT, which in a few left the potential's cell as it was.", "The formation energy leaves out zero-point energy, which matters with so much hydrogen.", "The cohesive energy is relative to free atoms, and not to free molecules.", "An organic compound can lie far above the hull and still keep, since its bonds change only over high barriers.", "The groups are judged by their atoms' distances, and leave out bonds to metals.", "A label such as C1 counts that element's sites, in the structure's order.", "The formation energy is relative to graphite, H₂ molecules, N₂ molecules and orthorhombic S₈.", "Our list of phases has no other structure of this formula, so none was compared.", "In a crystal of molecules, the gap in r²SCAN+rVV10 was typically 35 to 45% narrower than by G₀W₀ in our tests."], "structure": {"cell": {"a": 7.312, "b": 11.081, "c": 8.462, "beta": 111.55}, "sites": [["C", "4e", 0.0606, 0.0428, 0.0698], ["C", "4e", 0.177, 0.6456, 0.0331], ["C", "4e", 0.202, 0.0422, 0.3709], ["C", "4e", 0.2409, 0.6956, 0.1912], ["C", "4e", 0.2481, 0.5262, 0.0297], ["C", "4e", 0.2692, 0.1711, 0.3851], ["C", "4e", 0.3645, 0.0125, 0.6899], ["H", "4e", 0.025, 0.6252, 0.4372], ["H", "4e", 0.0787, 0.6893, 0.9198], ["H", "4e", 0.1925, 0.0694, 0.0453], ["H", "4e", 0.2042, 0.2202, 0.2662], ["H", "4e", 0.207, 0.7156, 0.7272], ["H", "4e", 0.2331, 0.2186, 0.4829], ["H", "4e", 0.4294, 0.1738, 0.4226], ["H", "4e", 0.441, 0.0973, 0.7275], ["N", "4e", 0.1121, 0.5157, 0.733], ["S", "4e", 0.3875, 0.5964, 0.3393]], "relaxed_in": "r²SCAN+rVV10", "before_relaxation": {"source": "a measured one from the Crystallography Open Database", "space_group": "P2_1/c", "cell": {"a": 7.523, "b": 11.234, "c": 8.597, "beta": 112.89}, "sites": [["C", "4e", 0.0591, 0.0419, 0.0702], ["C", "4e", 0.1805, 0.6461, 0.0325], ["C", "4e", 0.2023, 0.0401, 0.37], ["C", "4e", 0.2443, 0.694, 0.1897], ["C", "4e", 0.2493, 0.5274, 0.0294], ["C", "4e", 0.2668, 0.1686, 0.3829], ["C", "4e", 0.3632, 0.0112, 0.6889], ["H", "4e", 0.0169, 0.6144, 0.4325], ["H", "4e", 0.0985, 0.6872, 0.9342], ["H", "4e", 0.1771, 0.0662, 0.0537], ["H", "4e", 0.1939, 0.2097, 0.2764], ["H", "4e", 0.2138, 0.7281, 0.7143], ["H", "4e", 0.2435, 0.2077, 0.4751], ["H", "4e", 0.4049, 0.1717, 0.4055], ["H", "4e", 0.4214, 0.0877, 0.7133], ["N", "4e", 0.1122, 0.5174, 0.7331], ["S", "4e", 0.3873, 0.5954, 0.3386]]}}, "values": {"formation_energy_eV_per_atom": 0.0, "energy_above_hull_meV_per_atom": 200, "cohesive_energy_eV_per_atom": 4.74, "band_gap_eV": 3.54, "gap_is_direct": false, "least_direct_gap_eV": 3.58, "density_g_per_cm3": 1.44, "volume_Å3_per_atom": 9.38, "magnetic_order": "none", "covalent_groups_of_non_metals_per_formula_unit": {"C14H16N2S2": 1}, "dimensions_of_bonding": 0, "is_polar": false, "nearest_neighbours_Å": {"C–H": 1.08, "C–N": 1.28, "C–C": 1.36, "C–S": 1.71}, "neighbours": {"C1": "2 H at 1.10 Å (107° apart), 1 N at 1.44 Å and 1 C at 1.52 Å (N–C–C 110°)", "C2": "1 H at 1.08 Å and 2 C at 1.36 and 1.42 Å (C–C–C 114°)", "C3": "1 N at 1.28 Å and 2 C at 1.47 and 1.50 Å", "C4 and C7": "1 H at 1.08 to 1.09 Å, 1 C at 1.36 to 1.38 Å and 1 S at 1.71 to 1.72 Å (C–C–S 111°)", "C5": "3 C (1 at 1.38, 1 at 1.42 and 1 at 1.47 Å)", "C6": "3 H (2 at 1.09 and 1 at 1.10 Å) and 1 C at 1.50 Å", "H1, H2, H3, H4, H5, H6, H7 and H8": "1 C at 1.08 to 1.10 Å", "N": "2 C at 1.28 and 1.44 Å (121° apart)", "S": "2 C at 1.71 and 1.72 Å (93° apart)"}, "lowest_mixture_of_other_formulas": [{"formula": "C", "share_of_atoms": 0.353}, {"formula": "CH4", "space_group": "I-43m", "share_of_atoms": 0.294, "formation_energy_eV_per_atom": -0.258, "structure_is_from": "the Materials Project"}, {"formula": "(NH4)2S", "space_group": "Fm-3m", "share_of_atoms": 0.243, "formation_energy_eV_per_atom": -0.377, "structure_is_from": "OQMD"}, {"formula": "(NH4)2S5", "space_group": "P2_1/c", "share_of_atoms": 0.11, "formation_energy_eV_per_atom": -0.3, "structure_is_from": "the Materials Project"}], "energy_above_that_mixture_meV_per_atom": 200}, "measured": ["Measured at 100 K: a = 7.523 Å, b = 11.234 Å, c = 8.597 Å and β = 112.89° (Asiri et al., Acta Crystallographica E, 2012; COD 2234224). The relaxed volume is 4.7% smaller. In the measured cell, the relaxed fractional coordinates put every atom but H within 0.04 Å of its measured place, and every H within 0.20 Å. A measured place of H is often rough, above all where it was found with X-rays, which hardly see H and put it too near the atom that it is bonded to."], "notes_on_the_results": {"notes": ["DFT reaches this structure both by itself and after a learned potential has taken the relaxation's first steps. No distortion of lower symmetry was looked for, except any that an order of spins or orbitals brings, so the crystal may be unstable against one.", "The strongest bonds, judged by their lengths, form separate C₁₄H₁₆N₂S₂ groups, and the shortest contact between those is H–H at 2.11 Å. Between atoms other than H it is C–C at 3.36 Å.", "No moments survive from a start with parallel spins.", "The band gap is indirect, from a point near k = (0.4, 0.02, −0.29) to Γ. The least direct gap lies at a point near k = (0.09, 0, −0.04). Here k is in the reciprocal axes of the conventional cell."]}, "run_times": {"relaxation_and_ground_state": ["The learned potential PET-MAD, first guess at the structure, which DFT may not use (68 atoms): 18 s on 4 vCPUs (Intel Xeon).", "r²SCAN+rVV10 single point, 2 runs (68 atoms, 20 k-points, spin-polarised): 10 to 24 s each on 16 vCPUs.", "r²SCAN+rVV10 relaxation, 5 runs (68 atoms): from 10 s (20 k-points, 2 steps) to 61 s (20 k-points, 17 steps) on 16 vCPUs (Intel Xeon), summing to 2.0 min.", "r²SCAN+rVV10 single point with band energies, 3 runs (68 atoms, 20 k-points): from 9 s (bands at 27 k-points) to 17 s (bands at 69 k-points) on 16 vCPUs, summing to 37 s.", "Together these used 53 vCPU-minutes."]}}